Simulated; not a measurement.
{"formula": "Sr3CaF8", "space_group": "I4/mmm", "property": "dielectric response", "method": {"name": "r²SCAN perturbation theory, at 0 K", "program": "dft", "known_error": "In our tests against measurements, in r²SCAN, electronic permittivities of main-group and closed-shell compounds were typically 4% too high (65 crystals), and static ones under 20 were 4% off (85, mostly measured at room temperature)."}, "notes": ["The indices and the reflectance, at normal incidence, hold well below the gap and above the vibrations, and the polarisability is by Clausius and Mossotti's relation.", "Tensors have x along a and y in the plane of a and b, and a Born tensor is that of the atom at its site's listed position, with a row for each direction of the field. An element's sites are numbered in the structure's order.", "The listed frequencies are harmonic, at Γ and transverse, with each degenerate set given once. Stability away from Γ wasn't calculated.", "The remaining notes are on the crystal's structure and ground state.", "The gap of a halide in r²SCAN is typically 25 to 35% too narrow, by our tests."], "values": {"static_permittivity": 6.96, "electronic_permittivity": 2.17, "ionic_permittivity": 4.79, "refractive_index": 1.47, "principal_refractive_indices": [1.473, 1.473, 1.473], "birefringence": 0.0, "reflectance_below_the_gap": 0.037, "electronic_polarisability_Å3_per_formula_unit": 12.4, "static_permittivity_tensor": [[6.97, 0, 0], [0, 6.97, 0], [0, 0, 6.94]], "electronic_permittivity_tensor": [[2.17, 0, 0], [0, 2.17, 0], [0, 0, 2.17]], "born_charges_e": [{"site": "Sr1", "mean": 2.39, "tensor": [[2.42, 0, 0], [0, 2.42, 0], [0, 0, 2.35]]}, {"site": "Sr2", "mean": 2.39, "tensor": [[2.38, 0, 0], [0, 2.38, 0], [0, 0, 2.41]]}, {"site": "Ca", "mean": 2.36}, {"site": "F", "mean": -1.19}], "infrared_active_frequencies_cm-1": [137, 155, 209, 223, 228, 244, 269, 302, 311], "permittivity_that_each_adds": [0.0, 0.0, 0.7, 1.33, 2.3, 0.24, 0.17, 0.03, 0.02], "other_optical_frequencies_cm-1": [129, 137, 162, 170, 173, 186, 187, 194, 243, 298, 299, 324, 343, 353, 366], "highest_polar_longitudinal_frequency_cm-1": 409}, "structure": {"cell": {"a": 5.707, "c": 11.401}, "sites": [["Sr", "2a", 0, 0, 0], ["Sr", "4d", 0, 0.5, 0.25], ["Ca", "2b", 0, 0, 0.5], ["F", "16m", 0.243, 0.243, 0.3781]], "relaxed_in": "r²SCAN", "starting_structure": "a calculated one from the Alexandria database"}, "ground_state": {"method": "r²SCAN", "program": "dft", "energy_above_hull_meV_per_atom": 10, "magnetic_order": "none"}, "notes_on_the_results": {"notes": ["Of the 4.79 that the ions add to the mean permittivity, 2.30 comes from the vibration at 228 cm⁻¹ (kinetic energy 49% Ca and 46% F), 1.33 from that at 223 cm⁻¹ (60% F and 40% Sr) and 0.70 from that at 209 cm⁻¹ (43% Sr, 33% Ca and 24% F). The polar vibrations' mean frequency, weighted by what each adds and taken over inverse squares, is 226 cm⁻¹.", "The lowest optical vibration's kinetic energy is 100% F, and the highest one's 100% F.", "The structure's symmetry forbids piezoelectricity."]}, "run_times": {"this_property": ["r²SCAN DFPT Γ-point phonons, permittivity and Born charges with their ground state (12 atoms, 75 k-points, further k-points of its own for the field's response): 17 s on 16 vCPUs (Intel Xeon)."]}}